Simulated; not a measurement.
{"formula": "CuSbSe2", "space_group": "Pnma", "property": "point defect", "of": {"defect": "Te on Sb's site"}, "method": {"name": "DD-RSH-CAM supercell at one k-point, with the atoms held where r²SCAN+rVV10 left them after a search in PBEsol, and corrected for its size", "program": "VASP 6.6.1, with our DFT code for the band gap and the permittivities, and pydefect 0.10.1 for the correction", "known_error": "Seventeen donors' levels were 0.19 eV from measured ones on average, but the six deeper than 0.1 eV were 0.4 off and the worst 1.7."}, "notes": ["Charges from +1 to −1 were calculated, in a supercell of 64 atoms whose images lie 10.2 Å apart. There, at one mean-value k-point, away from Γ, VASP relaxed eleven defect structures with PBEsol, and then, with r²SCAN+rVV10, the best at each charge that the defect held. A relaxation stops, often at its first step in the second functional, once it is predicted to gain under 4 meV more in the first or 8 meV in the second, and that gain is counted. One that runs out of steps may have up to 50 meV left. The size correction (after Kumagai and Oba) uses a static permittivity of 16 to 55 by axis.", "Only the nearest neighbours are listed, so longer bonds may be left out.", "The remaining notes are on the crystal's structure and ground state.", "r²SCAN+rVV10 puts Cu's and Ag's filled d levels too high, so such a compound's gap is typically 0.6 to 1.1 eV too narrow, and can close."], "caution": "Some of these results are doubtful; see the notes after them.", "values": {"host_band_gap_eV": 1.31, "stable_charges": [1, -1], "further_charges_may_be_stable": true, "transition_levels": [{"charges": "+1/-1", "above_valence_band_eV": 0.65, "below_conduction_band_eV": 0.66}]}, "structure": {"cell": {"a": 6.347, "b": 3.969, "c": 14.923}, "sites": [["Cu", "4c", 0.2462, 0.25, 0.1716], ["Sb", "4c", 0.2749, 0.25, 0.9404], ["Se", "4c", 0.1213, 0.25, 0.3236], ["Se", "4c", 0.3756, 0.25, 0.5972]], "relaxed_in": "r²SCAN+rVV10", "starting_structure": "a calculated one from the Materials Project"}, "ground_state": {"method": "r²SCAN+rVV10", "program": "our DFT code", "energy_above_hull_meV_per_atom": 0, "magnetic_order": "none"}, "notes_on_the_results": {"notes": ["VASP then ran DD-RSH-CAM on three of the defect's structures and on the perfect cell, with the atoms held. Those are the states that were stable in r²SCAN or might become so, and the hybrid hasn't tested any other charge. The valence-band top is the perfect cell's highest level, moved by r²SCAN's step from its k-point to the true top, and the gap of 1.3 eV is DD-RSH-CAM's by our DFT code. These values leave out spin–orbit coupling, which narrows the ground state's gap by 0.04 eV. DD-RSH-CAM's share of exact exchange falls from 100% at short range to 6% at long range, which is the inverse of the crystal's electronic permittivity, and is half way between at 0.4 Å. In our tests DD-RSH-CAM gives Cu₂O its measured gap, but makes those of CuCl, CuBr and CuI 0.5 to 0.8 eV too wide.", "As the Fermi level rises through the gap, the defect's charge goes from +1 to −1. (+1/−1) lies 0.65 eV above the valence-band top and 0.66 eV below the conduction-band bottom. It takes more than one electron at once, but there the charge 0 lies 0.04 eV higher, so near that a negative U isn't shown.", "Counting from the valence-band top, the study from r²SCAN+rVV10's energies, in HSE06's gap of 1.2 eV, has (+1/0) at 0.65 eV; (0/−1) at 0.66 eV. That puts (+1/0) 0.55 eV and (0/−1) 0.55 eV below HSE06's conduction-band bottom.", "At a charge of +1, it has 3 Se at 2.59 to 2.71 Å, where Sb had 3 Se at 2.60 to 2.72 Å. At a charge of −1, it has 4 Se at 2.66 to 3.25 Å, where Sb had 5 Se at 2.60 to 3.21 Å (of which 1 Se is now 3.28 Å away).", "Not every starting structure settled in the search for a distortion that traps an electron at a charge of +1, so a lower state at a charge of 0 may have been missed."]}, "run_times": {"this_property": ["Our DFT code, r²SCAN DFPT permittivity and Born charges with their ground state (16 atoms, 72 k-points, 200-point k-mesh for the density and further k-points of its own for the field's response): 4.7 min on 16 vCPUs (AMD EPYC).", "Our DFT code, RPA@r²SCAN dielectric matrix at one q-point with its ground state (16 atoms, 4 k-points, 1,568 empty bands, 150 eV screening cutoff): 78 s on 16 vCPUs (AMD EPYC).", "Our DFT code, DD-RSH-CAM single point (16 atoms, 64 k-points): 4.2 min on 32 vCPUs (AMD EPYC).", "Our DFT code, DD-RSH-CAM's screened stand-in single point with band energies (16 atoms, 64 k-points, bands at 3 k-points): 4.0 min on 32 vCPUs (AMD EPYC).", "Our DFT code, r²SCAN single point, 2 runs (16 atoms): 11 s (24 k-points) and 31 s (112 k-points) on 4 vCPUs (AMD EPYC).", "Our DFT code, r²SCAN single point with band energies, 3 runs (16 atoms, 72 k-points): from 9 s (bands at 32 k-points) to 17 s (bands at 95 k-points) on 16 vCPUs (AMD EPYC), summing to 36 s.", "Our DFT code, r²SCAN single point with band energies, 2 runs (16 atoms): 22 s (72 k-points, bands at 6 k-points) and 24 s (64 k-points, bands at 4 k-points) on 4 vCPUs (AMD EPYC).", "Our DFT code, HSE06 single point with band energies (16 atoms, 64 k-points, bands at 3 k-points): 3.3 min on 32 vCPUs (AMD EPYC).", "Our DFT code, HSE06 single point (16 atoms, 64 k-points): 2.2 min on 32 vCPUs (AMD EPYC).", "Our DFT code, r²SCAN DFPT Γ-point phonons, permittivity and Born charges with their ground state (16 atoms, 72 k-points, 200-point k-mesh for the density and further k-points of its own for the field's response): 6.0 min on 16 vCPUs (AMD EPYC).", "pydefect, finite-size charge corrections, 15 runs: 2 to 3 s each on 4 vCPUs (AMD EPYC), summing to 37 s.", "Its runs, timed or not, include those on the perfect crystal, and the semilocal search for the defect's structures."]}}